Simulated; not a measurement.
{"step": "SiF3* → SiF2* + F*", "face": "C54-TiSi₂(131)", "about": "Part of a network of reactions for the thermal atomic layer deposition of TiSi2 on itself. The slab was cut from the crystal at rev-vdW-DF2's lattice (a = 4.805, b = 8.267, c = 8.541 Å), and is 7.5 Å thick, with its lowest 50% of atoms held and Si and Ti outermost. In rev-vdW-DF2 its surface energy is 10% above that of the lowest face that was tried, (111), at chemical potentials midway between those of the film's equilibria with its two neighbouring solids. In rev-vdW-DF2's tests of this slab with Cl, CO and an adatom, a finer k-mesh than the energies' moved an energy of adsorption by up to 0.01 eV (0.8%), a wider cell (where the site was the same) by 0.008 eV (0.5%), and more held layers by 0.01 eV (0.7%), where the percentages are of those energies' mean size. By rev-vdW-DF2's static energies this ending would take up more Si even at the film's Si-poor limit, so a lone fragment here binds to a face that would probably be partly covered. The film is taken to be this form of the crystal, though it may grow in another, or be amorphous.", "method": "Plane-wave PAW DFT in our DFT code. rev-vdW-DF2 made the structures and vibrations, from starts that learned potentials proposed, and r²SCAN+rVV10, optB88-vdW and RPBE are single points on those structures. optB88-vdW is close kin to rev-vdW-DF2, so their agreement shows little, and RPBE has no dispersion, so it binds large fragments too weakly. A star marks what is adsorbed. Each fragment is alone in its cell on a clean face, where a film that grows is crowded and rough. Energies are electronic, with no zero-point energy unless they say so. The slab is Ti24Si48, with its lowest 36 atoms held, in a cell of 1.11 nm² by 25 Å, with a dipole correction. Its k-mesh is 2×2 shifted for structures and 3×3 shifted for energies, which are extrapolated from a Gaussian smearing of 0.2 eV. Each energy had a search for lower electronic states. rev-vdW-DF2's also tested for a magnet, and the other methods have spin only where it found one. Wavenumbers are with the slab held still, so by the reduced mass the stretch of a bond to one of its atoms is too low, by up to about half where that atom is much the lighter. Reactants and products are each at their lowest found, and apart, from runs that aren't among those timed here. Atoms count as bonded within 1.22 times the sum of their covalent radii plus 0.1 Å, and hollows of different stacking aren't told apart.", "search": "The learned potential PET-MAD began 18 scans and 40 guesses with the bonds half made, and refined the lowest, which it also tried at 24 other places. Another learned potential climbed from 32 copies of the lowest tops. DFT tried 2 of the lowest paths, and a lower one may exist. Moves between sites and conformers are taken to be faster than the step. One calculator jumped between all these structures, which is the likely cause of any warning on its trajectory's energy.", "known_errors": ["Against 15 barriers of small molecules on Ru, Rh, Ir and NiAl, derived from measurements (three are those of functionals that match molecular beams, one of them RPBE), the mean absolute error was 0.41 eV (46% of the mean size) in rev-vdW-DF2, 0.50 (55%) in r²SCAN+rVV10, 0.35 (39%) in optB88-vdW and 0.16 (18%) in RPBE. On average rev-vdW-DF2 put the 7 from the gas 0.56 eV (77%) too low, the 5 splittings on the surface 0.29 eV (31%) too low and the 3 recombinations 0.28 eV (22%) too high. In rev-vdW-DF2, 29 differences between them of over 0.2 eV (0.87 on average) were 58% off, and 86% had the right sign. So rev-vdW-DF2 missed our pass mark (0.2 eV and 25%, with differences under 50% off and 85% right in sign). RPBE met it. Trends between faces are barely tested. No measured case had a halogen, a precursor or a large ligand, or was on Mo or a silicide.", "A random 162 steps were searched again on PET-MAD alone, about three times as hard and from another seed. In rev-vdW-DF2 its top was over 0.1 eV lower (about 14% of a typical barrier) in 24, and that much higher in 11. Only 10 of the lower ones were converged saddles that lead to the products, and those were at most 0.5 eV lower.", "As a test of the program alone, VASP made r²SCAN+rVV10 single points on the same structures for 1099 steps of smaller fragments without spin. Its barriers differed from our DFT code's by a mean 0.004 eV (0.6% of their mean size), and by at most 0.03."], "outcome": "The top is a saddle that was converged on DFT's forces, with a negative curvature along its mode. DFT relaxations from its two sides gave the structures before and after it. Those could stop at 0.05 eV/Å, so either may be a shelf and no true minimum.", "top_above_the_reactants_eV": {"rev-vdW-DF2": 0.12, "r²SCAN+rVV10": 0.19, "optB88-vdW": 0.12, "RPBE": 0.1, "range": "0.09 eV, 68% of their mean size (0.07 eV without RPBE)"}, "reaction_energy_eV": {"rev-vdW-DF2": -0.44, "r²SCAN+rVV10": -0.36, "optB88-vdW": -0.46, "RPBE": -0.53, "range": "0.17 eV, 38% of their mean size (0.10 eV without RPBE)", "signs": "agree"}, "rates": {"about": "By transition-state theory, at kT/h over the highest in free energy of the top and the two sides, with no tunnelling, diffusion or count of equivalent paths. Where two fragments meet, a constant is per site, and is to be multiplied by both coverages. The adsorbate's atoms vibrate harmonically on a rigid slab, with imaginary modes and those under 50 cm⁻¹ raised to that, which understates the entropy of what is loosely bound.", "°C": [200, 300, 400], "forward": {"rev-vdW-DF2_zero_point_change_to_the_top_eV": -0.02, "rev-vdW-DF2_prefactor_over_the_top_at_300_°C_per_s": "5.0e+12", "log10_rate_constant_per_s": {"rev-vdW-DF2": [11.6, 11.8, 11.9], "r²SCAN+rVV10": [10.9, 11.2, 11.5], "optB88-vdW": [11.6, 11.8, 12.0], "RPBE": [11.8, 12.0, 12.1], "range": [0.9, 0.8, 0.6], "range_without_RPBE": [0.7, 0.6, 0.5]}}, "backward": {"rev-vdW-DF2_zero_point_change_to_the_top_eV": 0.0, "rev-vdW-DF2_prefactor_over_the_top_at_300_°C_per_s": "1.1e+12", "log10_rate_constant_per_s": {"rev-vdW-DF2": [6.0, 7.0, 7.8], "r²SCAN+rVV10": [6.2, 7.3, 8.0], "optB88-vdW": [5.9, 6.9, 7.7], "RPBE": [5.3, 6.5, 7.3], "range": [0.9, 0.8, 0.7], "range_without_RPBE": [0.3, 0.4, 0.3]}}}, "in_rev-vdW-DF2": {"apart": {"SiF3*": "F to 1 Ti (×2); Si to 3 Si and 2 Ti", "F*": "F to 1 Ti", "SiF2*": "F to 1 Ti; Si to 3 Si and 2 Ti"}, "along_the_path": {"before": {"eV_against_the_top_on_the_structures_mesh": -0.13, "parting_Si2–F3_Å": 1.76, "bonded": "F to 1 Ti (×2); Si to 3 Si and 2 Ti"}, "top": {"eV_against_the_top_on_the_structures_mesh": 0.0, "parting_Si2–F3_Å": 2.19, "bonded": "F to 1 Ti (×2); Si to 3 Si and 2 Ti"}, "after": {"eV_against_the_top_on_the_structures_mesh": -0.27, "parting_Si2–F3_Å": 3.16, "bonded": "F to 1 Ti (×2); Si to 3 Si and 2 Ti"}}, "at_the_top": {"bonds_to_the_slab_Å": {"F1–Ti(s)": [2.17], "Si2–Si(s)": [2.4, 2.54, 2.59], "Si2–Ti(s)": [2.79, 2.88], "F3–Ti(s)": [1.91]}, "own_bonds_Å": {"F1–Si2": 1.75, "Si2–F3": 2.19, "Si2–F4": 1.61}, "bader_charge_e": -0.79, "bader_charges_e": {"F1": -0.84, "Si2": 1.62, "F3": -0.72, "F4": -0.84}, "work_function_eV": {"clean": 4.38, "with_it": 5.1}, "d_band_centre_of_the_bonded_atoms_when_clean_eV": 0.95, "largest_move_of_a_slab_atom_Å": 0.2, "wavenumbers_cm-1": "168i 102 123 145 172 221 227 278 358 492 530 825", "structure_Å": "F1 0.00 0.00 1.91; Si2 -1.61 -0.10 1.22; F3 -2.21 -2.08 1.92; F4 -2.36 0.33 2.59; Ti(s) 0.90 0.69 0.05; Si(s) -0.54 -1.31 -0.73; Si(s) -3.46 -0.09 -0.59; Si(s) -1.68 1.91 -0.09; Ti(s) -2.66 -2.42 0.10"}}, "run_times": ["a search for a fragment's poses with the learned potential PET-MAD (76 atoms): 543 s on 16 vCPUs (Intel Xeon).", "a search for a step's saddles with the learned potential PET-MAD (76 atoms): 665 s on 16 vCPUs (Intel Xeon).", "rev-vdW-DF2 search for a saddle and its ends in our DFT code, with the learned potential PET-MAD choosing the steps (76 atoms): 519 s on 16 vCPUs (Intel Xeon).", "rev-vdW-DF2 relaxation of a slab in our DFT code (72 atoms): 31 s on 16 vCPUs (AMD EPYC).", "rev-vdW-DF2 single point on a slab in our DFT code, with a search for lower electronic states, 3 runs (72 to 76 atoms): 14 to 344 s each on 16 vCPUs (AMD EPYC).", "r²SCAN+rVV10 single point on a slab in our DFT code, with a search for lower electronic states, 2 runs (72 to 76 atoms): 104 to 141 s each on 16 vCPUs (AMD EPYC, Intel Xeon).", "optB88-vdW single point on a slab in our DFT code, with a search for lower electronic states, 2 runs (72 to 76 atoms): 30 to 31 s each on 16 vCPUs (AMD EPYC).", "RPBE single point on a slab in our DFT code, with a search for lower electronic states, 2 runs (72 to 76 atoms): 40 to 65 s each on 16 vCPUs (Intel Xeon).", "searches for saddles and their ends with a learned potential, and not DFT (76 atoms): 32 s on one shared H100.", "rev-vdW-DF2 force constants of an adsorbate by finite differences in our DFT code (76 atoms): 436 s on 16 vCPUs (Intel Xeon)."]}